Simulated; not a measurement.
{"formula": "CaMg2Rh3O8", "space_group": "R3m", "property": "orbital make-up of the electronic states", "method": {"name": "r²SCAN, with Löwdin's projections of the states", "program": "our DFT code", "known_error": "In our tests on 61 crystals, our DFT code and VASP agreed within 0.05 eV on a centre and 1 point on a share nine times in ten, but another choice of orbitals often changes a share by 10 to 60% of itself, and typically moves a centre by 0.1 eV, or by 0.3 for an early metal's d and 0.7 for a metal's p."}, "notes": ["Our DFT code projects the states on free atoms' orbitals, made orthogonal by Löwdin's method, and our own script averages over energy, so counts and shares are approximate.", "A shell's centre is the mean energy of the middle 80% of its filled states, over all its element's atoms, and its marks are the means around their 10% and 90% points. Its count includes its share of the bonds, so a formally empty shell has one too.", "What a shell has below the lowest energy that is counted, as in the 2s bands of N, O and F, is left out, so its count can be short.", "Energies are from the Fermi level, and states are counted down to −12 eV. A shell may have gaps between its marks, so its centre is a mean and needn't be a level. Weight in a distant band can pull a mark far out, and the centre too.", "Densities of states are of both spins, and are converged to about 5%, except beside narrow peaks and in dips. Those at the Fermi level are averaged over about 0.1 eV, so beside a steep edge they take in its tail.", "The rest of the states lies in shells that aren't named, such as most elements' outer s, or in no orbital, as between the atoms. Most metals' empty p shells aren't projected on, so their neighbours' counts and shares take in part of that weight.", "The empty d shell of Ca is projected on for the shares, and not for the counts.", "The d shell of Ca is wide enough to take in part of the neighbours' states, so its weight at the Fermi level can be too high.", "The remaining notes are on the crystal's structure and ground state.", "Without a U, r²SCAN can turn an insulating oxide or halide with moments into a metal.", "r²SCAN can give a metal moments that are too large, or that the real one lacks, and can choose the wrong order."], "values": {"filled_shells": {"Rh 4d": {"electrons_per_atom": 7.2, "centre_eV": -2.6, "lower_mark_eV": -6.2, "upper_mark_eV": -0.4}, "O 2p": {"electrons_per_atom": 5.1, "centre_eV": -4.1, "lower_mark_eV": -6.2, "upper_mark_eV": -1.5}}, "states_at_the_fermi_level_per_eV_per_atom": 0.087, "mean_states_per_eV_per_atom_in_ranges_from_the_fermi_level": {"−1.5 to 0 eV": 0.79, "−0.3 to 0 eV": 0.44, "0 to 0.3 eV": 0.23, "0 to 1.5 eV": 0.048}, "shares_at_the_fermi_level_percent": {"Rh 4d": 64, "O 2p": 33, "Ca 3d": 1, "the rest": 2}, "states_at_the_fermi_level_per_eV_per_atom_of_its_element": {"Ca 3d": 0.014, "Rh 4d": 0.26, "O 2p": 0.05}}, "structure": {"cell": {"a": 6.207, "c": 14.661}, "sites": [["Ca", "3a", 0, 0, 0], ["Mg", "3a", 0, 0, 0.2382], ["Mg", "3a", 0, 0, 0.6151], ["Rh", "9b", 0.1678, 0.8322, 0.4511], ["O", "3a", 0, 0, 0.3785], ["O", "3a", 0, 0, 0.8509], ["O", "9b", 0.1428, 0.8572, 0.7097], ["O", "9b", 0.1785, 0.8215, 0.1941]], "relaxed_in": "r²SCAN", "starting_structure": "a calculated one from the Alexandria database"}, "ground_state": {"method": "r²SCAN", "program": "our DFT code", "energy_above_hull_meV_per_atom": 61, "magnetic_order": "antiferromagnetic"}, "notes_on_the_results": {"notes": ["Within 1.5 eV of the Fermi level the density of states, per eV and atom and averaged over about 0.1 eV, is highest (1.49) at −0.75 eV. It stays above half of that from −1.03 to −0.23 eV. Within 1.5 eV of the Fermi level it is lowest (0.000) at +1.05 eV."]}, "run_times": {"this_property": ["Our DFT code, r²SCAN single point with density of states, 2 runs (28 atoms, 6×6×6 k-mesh, 13×13×13 k-mesh for the density of states, spin-polarised): 2.8 to 3.1 min each on 16 vCPUs (AMD EPYC).", "Of these, the runs added for the analysis of the shells (methods run: r²SCAN) used 50 vCPU-minutes.", "Of these, the runs added for the analysis of the Fermi level (methods run: r²SCAN) used 45 vCPU-minutes.", "A calculation may also rest on runs that weren't added for it."]}}